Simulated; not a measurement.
{"formula": "Cs2NaMnI6", "space_group": "P-3m1", "property": "band gap", "method": {"name": "HSE06, without phonons or spin–orbit coupling", "program": "dft", "known_error": "In our tests HSE06 and r²SCAN disagreed on which magnets are half-metals, as on Co₂MnSi and Co₂FeSi, and we have no test of one spin's gap against measurement."}, "notes": ["HSE06 exaggerates a metal's splitting of the spins, and can make a half-metal of one that really has no such gap, or no moments.", "The calculation keeps the crystal's symmetry, so it could miss a gap that needs orbitals or charges to order, or atoms to pair.", "The remaining notes are on the crystal's structure and ground state.", "r²SCAN+U+rVV10 can choose the wrong magnetic order, or give one to a crystal that really has none."], "caution": "The crystal's structure or ground state is in some doubt; see the notes after the results.", "structure": {"cell": {"a": 8.046, "c": 7.21}, "sites": [["Cs", "2d", "1/3", "2/3", 0.2594], ["Na", "1a", 0, 0, 0], ["Mn", "1b", 0, 0, 0.5], ["I", "6i", 0.1689, 0.8311, 0.725]], "relaxed_in": "r²SCAN+U+rVV10 (U = 1.7 eV on Mn)", "starting_structure": "a calculated one from the Alexandria database"}, "values": {"band_gap_eV": 0.0, "gap_of_one_spin_eV": 3.82, "sizes_of_the_largest_moments_within_atomic_spheres_μB": {"Mn": 4.42}}, "ground_state": {"method": "r²SCAN+U+rVV10", "program": "dft", "energy_above_hull_meV_per_atom": 52, "band_gap_eV": 0.0, "band_gap_with_spin_orbit_eV": 0.0, "magnetic_order": "ferromagnetic", "kind_of_order_is_decided_in_this_method": false}, "notes_on_the_results": {"notes": ["The valence and conduction bands overlap, by at least 0.53 eV.", "It is a half-metal in HSE06: the minority spin has a gap of 3.82 eV, with the Fermi level about 0.3 eV above the gap's lower edge.", "In r²SCAN+U+rVV10 it is a half-metal too.", "The remaining notes are on the crystal's structure and ground state.", "The magnetic order is undecided, since the lowest states are too close to rank with confidence.", "The Mn ions lie on a symmetry axis and, by a rough count from the net moment, may have their d level partly filled. Uniform strains that split it led to no clearly lower state, but no run started from a Jahn–Teller distortion that alternates from ion to ion. So r²SCAN+U+rVV10 could have missed a gap that needs such a distortion, or an order of the orbitals or charges.", "The crystal comes out as a metal with its U, which suits insulators: a U favours moments, and an order of charges or orbitals that would open a gap can be missed.", "Spin–orbit coupling takes the ground state's density of states at the Fermi level from 0.18 to 0.27 per eV per atom."]}, "run_times": {"this_property": ["HSE06 single point with band energies (10 atoms, 48 k-points, bands at 2 k-points, spin-polarised): 1.7 min on 16 vCPUs (Intel Xeon).", "HSE06 single point with band energies (10 atoms, 48 k-points, bands at 2 k-points, spin-polarised): 54 s on 32 vCPUs (Intel Xeon).", "PBEsol+U single point, 2 runs (10 atoms, 9 k-points, spin-polarised): 7 to 10 s each on 4 vCPUs (Intel Xeon).", "PBEsol+U search for the lowest filling of the orbitals (10 atoms, 9 k-points, spin-polarised, light settings): 9 s on 4 vCPUs (Intel Xeon).", "Together these used 57 vCPU-minutes."]}}